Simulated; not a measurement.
{"formula": "Hf9Ni11", "space_group": "I4/m", "property": "plasma frequency and Fermi velocity", "method": {"name": "r²SCAN", "program": "The DFT code and BoltzTraP2 26.3.1", "known_error": "In our tests on 28 metals, its plasma frequencies missed the measured ones by 13% in the median and were mostly too high, most of all in the magnets Fe and FeSn, at 1.7 and 2.6 times the measured."}, "notes": ["BoltzTraP2 interpolated the bands from 1998 irreducible k-points. The sums over the Fermi surface are at 300 K, without spin–orbit coupling. The plasma frequency is Drude's, unscreened. All electrons are taken to have one mean free path λ, which isn't calculated. Correlations that make electrons heavier are left out."], "values": {"plasma_frequency_eV": 2.47, "rms_fermi_velocity_1e5_m_per_s": 2.69, "resistivity_times_mean_free_path_1e-16_ohm_m2": 22.9, "lowest_plasma_frequency_eV": 2.45, "highest_plasma_frequency_eV": 2.51, "resistivity_times_mean_free_path_along_best_axis_1e-16_ohm_m2": 22.6, "resistivity_times_mean_free_path_along_worst_axis_1e-16_ohm_m2": 23.0}, "structure": {"cell": {"a": 9.81, "c": 6.383}, "sites": [["Hf", "2a", 0, 0, 0], ["Hf", "8h", 0.0919, 0.3102, 0], ["Hf", "8h", 0.245, 0.5862, 0], ["Ni", "2b", 0, 0, 0.5], ["Ni", "4d", 0, 0.5, 0.25], ["Ni", "16i", 0.1169, 0.7774, 0.208]], "relaxed_in": "r²SCAN", "starting_structure": "a calculated one from the Materials Project"}, "ground_state": {"method": "r²SCAN", "program": "dft", "energy_above_hull_meV_per_atom": 76, "magnetic_order": "none"}, "notes_on_the_results": {"notes": ["The plasma frequency is 2.45 eV in the ab plane and 2.51 along c, with a root mean square of 2.47. On their own k-mesh, these sums have 0.50 states per eV and atom at the Fermi level.", "The resistivity times λ is 23.0 × 10⁻¹⁶ Ω m² in the ab plane and 22.6 along c, with a harmonic mean of 22.9."]}, "run_times": {"this_property": ["r²SCAN single point with band energies, 13 runs (20 atoms, 160 k-points): from 26 s (bands at 42 k-points) to 2.0 min (bands at 500 k-points) on 16 vCPUs (AMD EPYC), summing to 17 min.", "BoltzTraP2, band interpolation and Boltzmann transport, 5 runs (20 atoms, 11 bands): from 3 s (42 irreducible k-points) to 24 s (1,998 irreducible k-points) on 4 vCPUs (AMD EPYC), summing to 38 s.", "Together these used 4.6 vCPU-hours."]}}